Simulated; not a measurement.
{"formula": "BaPtAuIn", "space_group": "R3m", "property": "Bader charges", "method": {"name": "r²SCAN, with Bader's analysis of the density", "program": "our DFT code", "known_error": "In our tests on over 100 crystals, our DFT code's and VASP's mean charges of an element differed by 0.01 e in the median, and by about 0.3 e at most, in perchlorates, where our DFT code's match a calculation with all the electrons."}, "notes": ["A Bader charge is not an oxidation state: in a salt it's usually smaller, and in an alloy it also counts how the atoms share the space.", "Our own script averages the atoms' charges, and gives any maximum of the density on a bond between two like atoms of a non-metal or metalloid to those atoms.", "Electrons between the atoms, as in an electride, count as an atom's unless the density has a maximum there.", "The values leave out spin–orbit coupling."], "structure": {"cell": {"a": 4.706, "c": 16.715}, "sites": [["Ba", "3a", 0, 0, 0], ["Pt", "3a", 0, 0, 0.1977], ["Au", "3a", 0, 0, 0.798], ["In", "3a", 0, 0, 0.513]], "relaxed_in": "r²SCAN", "starting_structure": "a calculated one from the Alexandria database"}, "values": {"mean_charges_e": {"Ba": 1.34, "Pt": -1.08, "Au": -0.82, "In": 0.56}, "mean_basin_volumes_Å3": {"Ba": 28.1, "Pt": 28.3, "Au": 28.6, "In": 21.9}}, "ground_state": {"method": "r²SCAN", "program": "our DFT code", "energy_above_hull_meV_per_atom": 76, "magnetic_order": "none"}, "run_times": {"this_property": ["Our DFT code, r²SCAN single point with Bader charges (4 atoms, 1,960 k-points): 41 s on 4 vCPUs (Intel Xeon)."]}}